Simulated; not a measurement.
{"formula": "PtS2", "space_group": "P-3m1", "property": "point defect", "of": {"defect": "Pt vacancy"}, "method": {"name": "HSE06 supercell at one k-point, with the atoms held where r²SCAN+rVV10 left them after a search in PBEsol, and corrected for its size", "program": "VASP 6.6.1, with our DFT code for the band gap and the permittivities, our DFT code for the step to the valence-band top, and pydefect 0.10.1 for the correction", "known_error": "This sort of defect wasn't checked systematically, but donors' levels deeper than 0.1 eV were 0.3 eV from measured ones on average, and anion vacancies' 0.5 eV. Any check of this hybrid's levels against measurement, here or in the notes, used r²SCAN's step from the supercell's highest filled level to the valence-band top. None was repeated with the hybrid's own step, which is used here. That step is calculated in our DFT code, and is taken to be the same in VASP."}, "notes": ["Charges from +2 to −4 were calculated, in a supercell of 54 atoms whose images lie 10.7 Å apart. There, at one mean-value k-point, away from Γ, VASP relaxed 40 defect structures with PBEsol, and then, with r²SCAN+rVV10, the best at each charge that the defect held. A relaxation stops, often at its first step in the second functional, once it is predicted to gain under 4 meV more in the first or 8 meV in the second, and that gain is counted. One that runs out of steps may have up to 50 meV left. The size correction (after Kumagai and Oba) uses a static permittivity of 9.9 to 19.3 by axis."], "caution": "Some of these results are doubtful; see the notes after them.", "structure": {"cell": {"a": 3.552, "c": 5.127}, "sites": [["Pt", "1a", 0, 0, 0], ["S", "2d", "1/3", "2/3", 0.2391]], "relaxed_in": "r²SCAN+rVV10", "starting_structure": "a measured one from the Crystallography Open Database"}, "values": {"host_band_gap_eV": 1.22, "stable_charges": [2, 0, -1, -2], "transition_levels": [{"charges": "+2/0", "above_valence_band_eV": null, "below_conduction_band_eV": null}, {"charges": "0/-1", "above_valence_band_eV": null, "below_conduction_band_eV": null}, {"charges": "-1/-2", "above_valence_band_eV": null, "below_conduction_band_eV": null}]}, "ground_state": {"method": "r²SCAN+rVV10", "program": "our DFT code", "energy_above_hull_meV_per_atom": 0, "magnetic_order": "none"}, "notes_on_the_results": {"notes": ["VASP then ran HSE06 on eight of the defect's structures and on the perfect cell, with the atoms held. Those are the states that were stable in r²SCAN or might become so, and the hybrid hasn't tested any other charge. The valence-band top is the perfect cell's highest level, moved by HSE06's own step from its k-point to the true top, and the gap of 1.2 eV is HSE06's by our DFT code. These values leave out spin–orbit coupling, which widens the ground state's gap by 0.05 eV. The step from the perfect cell's highest filled level to the valence-band top is 0.23 eV, by two HSE06 runs in our DFT code on r²SCAN+rVV10's structures: the perfect supercell at its one k-point, and the crystal's own cell on a k-mesh. Having only one k-point shifts that level, usually downwards through the exact exchange, and counting the step from it cancels that error.", "A carrier that is widely spread in r²SCAN isn't shown to be localised in the hybrid. In so small a cell its exchange with itself and the size correction then make its level too deep, so that isn't settled.", "A hybrid can put a charge's structures and spins in another order than r²SCAN+rVV10 does, and tends to favour bonds between anions. So any other one that r²SCAN+rVV10 had relaxed was to be repeated too, if by r²SCAN+rVV10's differences of energy it would come within 0.2 eV of being stable in HSE06, or within 0.8 eV where it has more such bonds than r²SCAN+rVV10's choice. That added one run, at a charge of −1. For the charge of −1, a state with three more such bonds lies 0.08 eV below the first one that HSE06 ran, and takes its place. r²SCAN+rVV10 had put it 0.24 eV above its own choice.", "As the Fermi level rises through the gap, the defect's charge goes from +2 to 0, then −1, then −2. (0/−1) isn't settled, and came out 0.75 eV above the valence-band top and 0.47 eV below the conduction-band bottom. (−1/−2) isn't settled, and came out 0.86 eV above the valence-band top and 0.36 eV below the conduction-band bottom.", "At a charge of −2, its 6 nearest S (at first 2.39 Å away) move by up to 0.3 Å outwards and 0.5 Å inwards, and two S have formed a bond of 2.14 Å. At a charge of −1, with one unpaired electron and 77% of the atoms' spin on two Pt and four S, one S atom nearby moves 2.1 Å, into the empty site, and then has 5 S at 2.33 to 2.84 Å. At a charge of 0, one S atom nearby moves 2.1 Å, into the empty site, and then has 5 S at 2.31 to 2.79 Å. At a charge of +2, its 6 nearest S (at first 2.39 Å away) move by up to 0.6 Å outwards and 0.5 Å inwards, and 8 atoms have between them formed 4 S–S bonds of 2.15 to 2.32 Å.", "At a charge of +2, HSE06 leaves a force of 0.8 eV/Å, net of any in the perfect cell, on an atom, so that state might gain up to some tenths of an eV by relaxing.", "At a charge of −2 or above, the vacancy's holes can bond the anions around it in many ways. So further starting structures brought those anions together, or moved one towards the empty site. The most promising new structures, if any, were also relaxed in r²SCAN+rVV10, and count where it finds them clearly lower. A still lower one isn't ruled out. That near the valence-band top, and at so high a charge, (+2/0) may not lie in the gap at all, given the error of the correction for the cell's size.", "At a charge of −1 and 0 it has in effect become S on Pt's site beside a vacancy of S. No barrier to that change was calculated, so a plain vacancy may persist, with other levels. Only the nearest neighbours are listed, so longer bonds may be left out.", "At one or more charges, the potentials at the distant atoms, on which the correction for the supercell's size is aligned, disagree among themselves. So that correction is unusually uncertain there, and the values that it's likeliest to spoil aren't given.", "The remaining notes are on the crystal's structure and ground state.", "At its size, the gap in r²SCAN+rVV10 is typically 20 to 40% too narrow, by our tests, and can be under half the real one."]}, "run_times": {"this_property": ["Our DFT code, r²SCAN single point, 2 runs (3 atoms): 4 s (864 k-points) and 5 s (240 k-points) on 4 vCPUs (Intel Xeon).", "Our DFT code, r²SCAN single point with band energies, 4 runs (3 atoms): from 2 s (450 k-points, bands at 31 k-points) to 6 s (450 k-points, bands at 232 k-points) on 4 vCPUs, summing to 14 s.", "Our DFT code, HSE06 single point with band energies (3 atoms, 288 k-points, bands at 3 k-points): 13 s on 16 vCPUs (AMD EPYC).", "Our DFT code, HSE06 single point (3 atoms, 288 k-points): 7 s on 16 vCPUs (AMD EPYC).", "Our DFT code, r²SCAN DFPT Γ-point phonons, permittivity and Born charges with their ground state (3 atoms, 450 k-points, 1,323-point k-mesh for the density and further k-points of its own for the field's response): 31 s on 4 vCPUs (Intel Xeon 6975P-C).", "pydefect, finite-size charge corrections, 48 runs: 2 to 3 s each on 4 vCPUs, summing to 1.7 min.", "Our DFT code, HSE06 single point of the perfect supercell for the step to the valence-band top (54 atoms, 1 k-point): 10 s on 16 vCPUs (Intel Xeon).", "Our DFT code, HSE06 single point with band edges for the step to the valence-band top (3 atoms, 320 k-points): 4 s on 16 vCPUs (Intel Xeon).", "Its runs, timed or not, include those on the perfect crystal, and the semilocal search for the defect's structures."]}}